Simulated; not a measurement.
{"material": "amorphous La₂O₃", "defect": "Cl in place of O", "method": "These results are calculated by density functional theory, in the hybrid HSE06 unless a key names another functional. The film is modelled by 6 periodic cells, with no surface, which were chosen from 9 for a low energy and a wide gap. First the learned potential PET-MAD-S 1.6 quenched them from the melt at about 400 K/ps, with springs to keep hot anions from pairing. r²SCAN then aged each by keeping whichever of over 100 local disturbances lowered it, and r²SCAN+rVV10 relaxed it to zero stress. Plain r²SCAN then relaxed its atoms once more. Each site is a random O atom of a cell. The film only relaxes about the defect, and isn't melted or annealed with it, so an impurity that was there during growth may be bonded otherwise. Our plane-wave PAW DFT code relaxed each charge at fixed volume and spin, first in r²SCAN (500 eV) from distorted starts and from the neighbouring charges' structures, and then in HSE06 (450 eV) from the best of those, at Γ. Spin–orbit coupling and zero-point motion are left out. Charged cells have Kumagai and Oba's correction, and vertical levels that of Gake et al., both in our own code, with the film's dielectric constants from perturbation theory in r²SCAN, at Γ in one to three of its cells.", "known_error": "In our tests, mostly on vacancies, H and main-group guests in oxides and nitrides, a site's thermodynamic level in HSE06 moved by 0.05 eV in VASP at the same structures (root mean square), by 0.2 in a cell four times as large, and by 0.2 with 60% more starts, which moved a mean of six sites by 0.1. Most hardly moved, and a few by 1 eV or more. Those starts moved HSE06's vertical levels by 0.4 eV, and formation energies in both HSE06 and r²SCAN by 0.2, apart from two sites in Si₃N₄. Where we compared them, HSE06's gaps of such cells lay from about 1.5 eV under measured ones (SiO₂ and AlN) to about 1 over (Nb₂O₅), so whether a level near an edge is in a real film's gap isn't settled.", "check_against_measurements": "In HSE06, eleven vertical levels in amorphous oxides were 0.9 eV from measured absorption, photoemission and detrapping energies (root mean square), which misses our bar of 0.6, though an absorption also has the attraction that these leave out. The error in a change was 1.2 eV, against 2.1 for predicting none. HSE06's thermodynamic levels in two silicate glasses failed against redox potentials in melts: under 80% of pairs were in order, and changes were worse than predicting none. A melt compensates each charge and these cells don't, and the errors follow the defect's charge, by about 1 eV for each unit.", "definitions": "A level is the Fermi level at which two relaxed charges are equal in energy, whatever barrier lies between them. A vertical level keeps the atoms of its first charge, and has no attraction between electron and hole. Each method's edges are its own highest filled and lowest empty levels of the same cell with nothing added. They can be tail states, and they and the film's own traps can lie on the miscoordinated atoms that a fast quench leaves. U is the level at which a charge gains an electron less that at which it loses one. It is given only at sites where every carrier is on or beside the defect, so its mean needn't be the difference of the mean levels. A carrier counts as spread if under about half of it lies in a sphere of 15 atoms' volume. So small a cell can't hold a shallow, hydrogen-like state. A state with no unpaired electron is spin-restricted. Each method has its own state of each charge, which is the lowest that it found, except that one with a spread carrier has to be 0.7 eV lower to count, and one with a carrier trapped elsewhere 0.5 eV. Charges that weren't tried can be lower, as the film itself can trap further carriers. A bond is any contact within 0.45 Å of the covalent radii's sum that no third atom bridges at over 80°. Formation energies have the Fermi level at the method's own valence edge, and exchange atoms with Cl₂ molecules and O₂ molecules. They leave out what the glass itself gained, where undoing the defect shows a gain. An atom's spin or share is that in its Voronoi cell.", "charges_tried": ["+1", "0", "−1"], "site": "1 of 6", "place_angstrom": [6.36, 1.2, 6.61], "bonds_of_the_O_that_was_there_in_r2scan": "La at 2.43, La at 2.44, La at 2.46, La at 2.50, La at 3.13 Å", "the_host_cells_atoms_by_number_of_bonds_in_r2scan": {"La": {"5": 2, "6": 22, "7": 17, "8": 1}, "O": {"3": 2, "4": 44, "5": 15, "6": 2}}, "structure_before_relaxing_made_from_the_r2scan_host": {"lattice_angstrom": [[12.027, 0.23, 0.23], [0.225, 12.414, -0.317], [0.245, -0.328, 12.133]], "positions_angstrom": {"La1": [8.21, 11.82, 6.51], "La2": [6.06, 0.1, 10.28], "La3": [2.31, 11.12, 9.7], "La4": [4.23, 10.18, 3.52], "La5": [5.82, 3.58, 11.82], "La6": [10.24, 11.91, 10.28], "La7": [8.06, 4.83, 2.61], "La8": [2.68, 5.59, 10.48], "La9": [1.64, 2.22, 10.28], "La10": [10.46, 7.85, 5.32], "La11": [8.44, 8.94, 8.68], "La12": [3.69, 0.41, 1.14], "La13": [8.68, 6.9, 11.78], "La14": [6.08, 7.59, 5.55], "La15": [1.89, 1.33, 4.78], "La16": [4.69, 2.47, 7.89], "La17": [1.86, 6.72, 3.96], "La18": [10.92, 2.04, 8.06], "La19": [7.89, 3.05, 5.91], "La20": [10.48, 9.98, 0.78], "La21": [12.02, 8.44, 9.94], "La22": [5.65, 0.74, 4.33], "La23": [10.21, 0.74, 4.25], "La24": [6.44, 10.21, 0.36], "La25": [6.69, 5.4, 8.74], "La26": [4.8, 11.11, 6.89], "La27": [12.77, 10.44, 3.64], "La28": [10.15, 3.08, 11.61], "La29": [5.02, 7.0, 1.94], "La30": [11.16, 4.2, 4.68], "La31": [8.05, 9.98, 3.64], "La32": [2.45, 8.18, 7.1], "La33": [12.13, 0.87, 1.32], "La34": [2.09, 3.74, 1.67], "La35": [11.43, 6.48, 1.63], "La36": [10.75, 5.68, 8.29], "La37": [7.64, 1.15, 1.41], "La38": [1.79, 4.49, 6.97], "La39": [4.96, 8.41, 9.93], "La40": [-0.36, 10.62, 6.63], "La41": [4.68, 4.27, 4.52], "La42": [2.13, 8.89, 0.52], "O43": [6.67, 15.31, 3.55], "O44": [10.18, 0.83, 12.66], "O45": [6.18, 3.08, 9.66], "O46": [8.02, 11.68, 11.45], "O47": [12.71, 5.19, 3.24], "O48": [3.74, 9.72, 8.36], "O49": [10.08, 10.51, 5.04], "O50": [8.19, 8.41, 5.53], "O51": [3.61, -0.27, 5.23], "O52": [4.93, 5.98, 10.16], "O53": [11.24, 11.61, 2.31], "O54": [4.13, 9.05, 5.65], "O55": [0.99, 9.72, 8.24], "O56": [7.79, 3.27, 0.75], "O57": [0.81, 8.76, 5.38], "O58": [8.37, 9.17, 1.33], "O59": [9.26, 3.05, 3.93], "O60": [9.66, 4.15, 6.99], "O61": [2.84, 3.67, 8.86], "O62": [0.34, 0.31, 9.21], "O63": [3.15, 6.08, 5.79], "O64": [12.26, -0.14, 5.5], "O65": [0.18, 1.83, 3.12], "O66": [6.65, 5.93, 0.74], "O67": [6.82, 10.91, 8.23], "O68": [5.76, 1.3, 12.34], "O69": [12.46, 2.97, 6.36], "O70": [11.65, 3.73, 9.54], "O71": [9.92, 6.11, 3.69], "O72": [10.47, 8.05, 7.76], "O73": [12.19, 3.25, 0.33], "O74": [6.25, 5.93, 3.83], "O75": [5.4, -0.7, 2.39], "O76": [9.75, 11.13, 8.1], "O77": [3.37, 2.08, 2.91], "O78": [2.57, 8.07, 10.4], "O79": [2.37, 11.26, 1.96], "O80": [3.37, 2.91, 5.96], "O81": [1.17, 6.3, 8.57], "O82": [11.95, 6.03, 6.03], "O83": [6.0, 8.74, 3.21], "O84": [3.52, 5.35, 2.78], "O85": [7.18, 8.46, 10.69], "O86": [1.92, 6.2, 12.65], "O87": [3.96, 0.41, 8.9], "O88": [8.23, 12.45, 3.33], "O89": [9.57, 5.42, 0.74], "O90": [2.79, 8.46, 2.81], "O91": [9.47, 1.61, 9.86], "O92": [2.41, 12.83, 11.41], "O93": [6.44, 10.93, 5.06], "O94": [6.06, 4.38, 6.74], "O95": [6.32, 7.57, 7.95], "O96": [8.83, 6.16, 9.56], "O97": [11.71, 8.67, 2.54], "O98": [3.4, 3.55, 11.76], "O99": [4.47, 8.76, 0.38], "O100": [9.95, 9.49, 10.46], "O101": [0.57, 10.22, 11.31], "O102": [11.13, 7.52, 11.95], "O103": [4.73, -1.43, 11.38], "O104": [9.4, 1.2, 6.42], "Cl105": [6.36, 1.2, 6.61]}}, "gap_in_hse06_ev": 4.92, "gap_in_r2scan_ev": 3.86, "levels": [{"charges": "+1/0", "above_valence_edge_in_hse06_ev": 4.23, "below_conduction_edge_in_hse06_ev": 0.69, "above_valence_edge_in_r2scan_ev": 3.42, "notes_on_hse06": ["Here a carrier lies mainly on the film's atoms beyond the defect's first neighbours at charge 0, in a trap that the film has anyway or that the defect made."]}, {"charges": "0/−1", "above_valence_edge_in_hse06_ev": 4.32, "below_conduction_edge_in_hse06_ev": 0.6, "above_valence_edge_in_r2scan_ev": 3.57, "notes_on_hse06": ["Here a carrier lies mainly on the film's atoms beyond the defect's first neighbours at charge 0 and −1, in a trap that the film has anyway or that the defect made."]}], "states_in_hse06": [{"charge": "+1", "unpaired_electrons": 0, "lowest_of_the_charges_tried_at_fermi_levels": "below 4.23 eV", "formation_energy_in_hse06_ev": -0.58, "formation_energy_in_r2scan_ev": 0.19, "correction_included_in_hse06_ev": 0.14, "bonds_of_the_added_Cl": "La at 2.76, La at 2.81, La at 2.81, La at 2.99, La at 2.99, La at 3.33 Å", "unpaired_electrons_tried_in_either_method": [0], "starts": {"HSE06": 1, "r²SCAN": 9}, "largest_force_ev_per_angstrom": 0.007, "relaxed_positions_of_atoms_that_moved_over_0.15_angstrom": {"La1": [8.47, 11.41, 6.33], "La3": [2.45, 11.03, 9.75], "La9": [1.44, 2.15, 10.27], "La10": [10.49, 7.93, 5.51], "La14": [6.22, 7.72, 5.61], "La16": [4.4, 2.63, 8.12], "La22": [5.65, 0.69, 4.17], "La25": [6.75, 5.27, 8.8], "La28": [10.03, 3.17, 11.55], "La31": [8.03, 10.02, 3.48], "La36": [10.67, 5.61, 8.46], "La37": [7.67, 1.08, 1.28], "La38": [1.65, 4.56, 6.98], "La39": [4.99, 8.23, 9.92], "La40": [-0.08, 10.81, 6.68], "La41": [4.69, 4.35, 4.71], "O43": [6.61, 15.29, 3.74], "O45": [6.06, 2.96, 9.75], "O46": [7.98, 11.66, 11.3], "O49": [10.32, 10.51, 4.98], "O50": [8.23, 8.78, 5.64], "O61": [2.59, 3.69, 8.95], "O62": [0.23, 0.25, 9.04], "O67": [6.94, 10.85, 8.13], "O71": [9.93, 6.29, 3.79], "O72": [10.3, 7.87, 7.91], "O74": [6.3, 5.97, 4.01], "O76": [9.94, 11.08, 8.0], "O81": [1.04, 6.26, 8.66], "O89": [9.56, 5.4, 0.89], "O94": [6.03, 4.23, 6.86], "O95": [6.49, 7.44, 7.97], "O96": [8.84, 5.54, 9.93], "O97": [11.9, 8.79, 2.27], "O100": [10.05, 9.62, 10.44], "O101": [0.74, 10.04, 11.32], "O102": [11.0, 7.47, 11.88], "Cl105": [6.41, 1.09, 7.04]}}, {"charge": "0", "unpaired_electrons": 1, "carriers": "some trapped elsewhere in the film", "lowest_of_the_charges_tried_at_fermi_levels": "above 4.23 eV and below 4.32 eV", "formation_energy_in_hse06_ev": 3.65, "formation_energy_in_r2scan_ev": 3.61, "bonds_of_the_added_Cl": "La at 2.75, La at 2.80, La at 2.83, La at 2.98, La at 3.04, La at 3.35 Å", "atoms_with_most_spin": [{"atom": "La10", "spin": 0.13, "from_the_added_atom_angstrom": 6.9, "bonds": "O at 2.41, O at 2.41, O at 2.42, O at 2.44, O at 2.68, O at 2.79 Å"}, {"atom": "O60", "spin": 0.11, "from_the_added_atom_angstrom": 4.4, "bonds": "La at 2.27, La at 2.27, La at 2.39, La at 2.82 Å"}], "other_minima": [{"uncorrected_energy_over_this_in_hse06_ev": 0.08, "unpaired_electrons": 1}], "unpaired_electrons_tried_in_either_method": [1], "starts": {"HSE06": 6, "r²SCAN": 17}, "largest_force_ev_per_angstrom": 0.019, "relaxed_positions_of_atoms_that_moved_over_0.15_angstrom": {"La1": [8.46, 11.42, 6.38], "La9": [1.48, 2.2, 10.3], "La10": [10.39, 7.83, 5.48], "La14": [6.26, 7.66, 5.6], "La16": [4.44, 2.67, 8.13], "La19": [7.97, 3.24, 5.92], "La31": [8.04, 10.04, 3.5], "La36": [10.63, 5.61, 8.35], "La40": [-0.14, 10.68, 6.62], "La41": [4.68, 4.33, 4.69], "O43": [6.62, 15.29, 3.77], "O49": [10.3, 10.47, 4.97], "O50": [8.2, 8.83, 5.66], "O52": [4.82, 5.99, 10.04], "O60": [9.79, 3.93, 7.08], "O61": [2.6, 3.72, 8.93], "O71": [9.97, 6.27, 3.65], "O76": [9.95, 11.08, 8.04], "O88": [8.25, 12.44, 3.17], "O90": [2.92, 8.39, 2.83], "O93": [6.45, 11.08, 4.98], "O94": [5.96, 4.27, 6.85], "O96": [8.78, 5.92, 9.72], "O97": [11.95, 8.76, 2.25], "Cl105": [6.45, 1.13, 7.04]}}, {"charge": "−1", "unpaired_electrons": 0, "carriers": "some trapped elsewhere in the film", "lowest_of_the_charges_tried_at_fermi_levels": "above 4.32 eV", "formation_energy_in_hse06_ev": 7.97, "formation_energy_in_r2scan_ev": 7.19, "correction_included_in_hse06_ev": -0.01, "bonds_of_the_added_Cl": "La at 2.74, La at 2.78, La at 2.83, La at 3.00, La at 3.01, La at 3.34 Å", "trapped_pairs": [{"what": "a pair of electrons", "mainly_on": [{"atom": "La25", "share": 0.15, "from_the_added_atom_angstrom": 4.6, "bonds": "O at 2.29, O at 2.31, O at 2.43, O at 2.54, O at 2.65 Å"}, {"atom": "La36", "share": 0.12, "from_the_added_atom_angstrom": 6.1, "bonds": "O at 2.24, O at 2.39, O at 2.47, O at 2.48, O at 2.65, O at 3.12 Å"}, {"atom": "La14", "share": 0.11, "from_the_added_atom_angstrom": 6.0, "bonds": "O at 2.30, O at 2.32, O at 2.50, O at 2.52, O at 2.60 Å"}]}], "other_minima": [{"uncorrected_energy_over_this_in_hse06_ev": 0.06, "unpaired_electrons": 2}, {"uncorrected_energy_over_this_in_hse06_ev": 0.23, "unpaired_electrons": 2}], "unpaired_electrons_tried_in_either_method": [0, 2], "starts": {"HSE06": 3, "r²SCAN": 28}, "largest_force_ev_per_angstrom": 0.019, "relaxed_positions_of_atoms_that_moved_over_0.15_angstrom": {"La1": [8.46, 11.46, 6.35], "La6": [10.38, 12.09, 10.13], "La9": [1.41, 2.24, 10.33], "La10": [10.3, 7.71, 5.5], "La11": [8.66, 9.14, 8.8], "La13": [8.57, 6.73, 11.84], "La14": [6.27, 7.66, 5.65], "La16": [4.36, 2.57, 8.08], "La18": [10.87, 1.97, 7.89], "La19": [7.94, 3.25, 5.92], "La20": [10.52, 9.99, 0.56], "La21": [12.19, 8.36, 9.87], "La22": [5.67, 0.74, 4.15], "La25": [6.55, 5.34, 8.75], "La27": [12.63, 10.48, 3.49], "La28": [9.95, 3.26, 11.42], "La29": [5.02, 7.03, 2.11], "La31": [8.03, 10.06, 3.48], "La32": [2.95, 7.98, 7.36], "La33": [12.03, 1.09, 1.32], "La36": [10.41, 5.58, 8.37], "La37": [7.7, 1.13, 1.22], "La38": [1.56, 4.52, 7.03], "La40": [-0.07, 10.45, 6.56], "La41": [4.62, 4.35, 4.74], "O43": [6.6, 15.34, 3.77], "O44": [10.17, 0.95, 12.49], "O45": [5.99, 2.94, 9.72], "O46": [8.03, 11.66, 11.29], "O48": [3.97, 9.8, 8.49], "O49": [10.16, 10.71, 4.79], "O50": [8.21, 8.9, 5.66], "O52": [5.1, 5.8, 10.49], "O53": [11.19, 11.71, 2.12], "O55": [1.27, 9.61, 8.17], "O57": [0.53, 8.65, 5.1], "O60": [9.82, 3.9, 7.02], "O61": [2.62, 3.7, 8.97], "O63": [2.98, 6.03, 5.83], "O66": [6.65, 5.92, 0.99], "O67": [6.99, 10.84, 8.16], "O72": [10.57, 8.02, 8.0], "O73": [12.08, 3.39, 0.31], "O74": [6.23, 5.99, 4.04], "O76": [10.04, 11.15, 7.95], "O78": [2.76, 7.96, 10.37], "O80": [3.23, 2.95, 6.04], "O81": [1.32, 6.31, 8.6], "O82": [11.78, 5.93, 6.12], "O85": [7.34, 8.36, 10.57], "O88": [8.22, 12.49, 3.08], "O91": [9.4, 1.65, 9.72], "O93": [6.47, 11.13, 4.94], "O94": [5.88, 4.16, 6.9], "O95": [5.27, 7.22, 7.9], "O96": [8.73, 5.25, 10.04], "O97": [11.94, 8.8, 2.04], "O99": [4.61, 8.74, 0.43], "O100": [10.19, 9.73, 10.38], "O101": [0.85, 9.98, 11.28], "O102": [10.92, 7.41, 11.74], "O104": [9.26, 1.17, 6.28], "Cl105": [6.43, 1.12, 7.03]}}]}